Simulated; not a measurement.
{"formula": "BaSr2O3", "space_group": "Immm", "property": "point defect", "of": {"defect": "interstitial Ba"}, "method": {"name": "HSE06 supercell at one k-point, with the atoms held where r²SCAN left them after a search in PBEsol, and corrected for its size", "program": "VASP 6.6.1, with our DFT code for the band gap and the permittivities, and pydefect 0.10.1 for the correction"}, "notes": ["Charges from +2 to 0 were calculated, in a supercell of 54 atoms whose images lie 11.2 Å apart. There, at one mean-value k-point, away from Γ, VASP relaxed seven defect structures with PBEsol, and then, with r²SCAN, the best at each charge that the defect held. A relaxation stops, often at its first step in the second functional, once it is predicted to gain under 4 meV more in the first or 8 meV in the second, and that gain is counted. One that runs out of steps may have up to 50 meV left. The size correction (after Kumagai and Oba) uses a static permittivity of 24 to 33 by axis.", "Only its likeliest places were calculated, so a lower one may have been missed. Only the nearest neighbours are listed, so longer bonds may be left out.", "The remaining notes are on the crystal's structure and ground state.", "The gap in r²SCAN is typically 20 to 30% too narrow, by our tests."], "caution": "Some of these results are doubtful; see the notes after them.", "values": {"host_band_gap_eV": 3.92, "stable_charges": [2, 1, 0], "further_charges_may_be_stable": true, "transition_levels": [{"charges": "+2/+1", "above_valence_band_eV": null, "below_conduction_band_eV": null}, {"charges": "+1/0", "above_valence_band_eV": null, "below_conduction_band_eV": null}]}, "structure": {"cell": {"a": 3.726, "b": 5.301, "c": 11.267}, "sites": [["Ba", "2a", 0, 0, 0], ["Sr", "4i", 0, 0, 0.3316], ["O", "2d", 0.5, 0, 0.5], ["O", "4j", 0.5, 0, 0.1783]], "relaxed_in": "r²SCAN", "starting_structure": "a calculated one from the Alexandria database"}, "ground_state": {"method": "r²SCAN", "program": "our DFT code", "energy_above_hull_meV_per_atom": 25, "magnetic_order": "none"}, "notes_on_the_results": {"notes": ["VASP then ran HSE06 on three of the defect's structures and on the perfect cell, with the atoms held. Those are the states that were stable in r²SCAN or might become so, and the hybrid hasn't tested any other charge. The valence-band top is the perfect cell's highest level, moved by r²SCAN's step from its k-point to the true top, and the gap of 3.9 eV is HSE06's by our DFT code.", "A carrier is widely spread in the hybrid. In so small a cell its exchange with itself and the size correction then make its level too deep, so that isn't settled.", "As the Fermi level rises through the gap, the defect's charge goes from +2 to +1, then 0. (+2/+1) isn't settled, and came out 3.61 eV above the valence-band top and 0.31 eV below the conduction-band bottom. (+1/0) isn't settled, and came out 3.76 eV above the valence-band top and 0.16 eV below the conduction-band bottom. No negative state was found to be stable in the gap.", "Counting from the valence-band top, the study from r²SCAN's energies, in the same gap, has (+2/+1) not settled; (+1/0) not settled. Not all of that study's levels are settled.", "At a charge of +2, it has 4 O at 2.42 Å and 3 Sr at 2.84 to 2.87 Å. At a charge of +1, with one unpaired electron and 33% of the atoms' spin on two Ba, it has 4 O at 2.42 to 2.46 Å, 3 Sr at 2.84 Å and 1 Ba at 2.95 Å. At a charge of 0, it has 4 O at 2.43 to 2.49 Å, 3 Sr at 2.83 Å and 1 Ba at 2.95 Å.", "At a charge of +1 and 0 a carrier has a wide orbital, which in so small a cell gains up to 0.13 eV too much by exchange with itself, so it may be bound that much less. At a charge of +1 the structure wasn't relaxed in the hybrid, and may spread the electron too far in so polar a crystal, so its level may be deeper.", "No run was made at a negative charge, since the search stops where PBEsol shows no level of the defect's own for more electrons, so such a state isn't ruled out.", "HSE06 often makes so wide a gap too narrow, by a few tenths of an eV or, in the widest, by over 2 eV, so levels may lie further from one edge or both than is given, and one just inside the true gap may be missed.", "Another form of this crystal is 4 meV per atom lower, so this one may be unstable to a distortion that this supercell can't hold."], "on_the_method": {"known_error": "This sort of defect wasn't checked systematically, but donors' levels deeper than 0.1 eV were 0.3 eV from measured ones on average, and anion vacancies' 0.5 eV."}}, "run_times": {"this_property": ["Our DFT code, r²SCAN single point (6 atoms, 72 k-points): 7 s on 4 vCPUs (AMD EPYC).", "Our DFT code, HSE06 single point with band energies (6 atoms, 72 k-points, bands at 1 k-point): 9 s on 16 vCPUs (AMD EPYC).", "Our DFT code, r²SCAN single point with band energies (6 atoms, 243 k-points, bands at 4 k-points): 8 s on 4 vCPUs (AMD EPYC).", "Our DFT code, r²SCAN DFPT Γ-point phonons, permittivity and Born charges with their ground state (6 atoms, 135 k-points, further k-points of its own for the field's response): 19 s on 16 vCPUs (AMD EPYC).", "pydefect, finite-size charge corrections, 14 runs: 2 to 4 s each on 4 vCPUs (AMD EPYC), summing to 40 s.", "Its runs, timed or not, include those on the perfect crystal, and the semilocal search for the defect's structures."]}}